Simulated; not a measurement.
{"reaction": "Sn(OMe)4 + NH3 → Sn(NH2)(OMe)3 + MeOH", "what": "Exchange of OMe in tetramethoxotin with NH3, in the gas", "ligands": {"OMe": "methoxo", "NH2": "amido"}, "about": "Each species is calculated as one uncharged molecule in vacuum, in its lowest form found, whatever its form in a real solid, liquid or vapour. Molecules are chosen to fill series, and some have never been made.", "series": ["Exchange of OMe in M(OMe)4 with NH3, in the gas", "Exchange of X in SnX4 with NH3, in the gas", "Exchange of OMe in Sn(OMe)4 with a co-reactant, in the gas"], "method": {"program": "The DFT code, in Gaussian basis sets, with all electrons and scalar relativity (X2C).", "structures": "Shapes, conformers and spins were searched with the learned potential OrbMol-v2. The lowest few of each spin were then relaxed in PBE0-D3(BJ), which also gave the harmonic vibrations. That used x2c-TZVPPall on C and H, and the energies' basis on other atoms.", "energies": "Single points on those structures, each with a search for lower electronic states, in x2c-TZVPPall (quadruple zeta from K on) with added diffuse functions, and with no counterpoise correction. Open shells are unrestricted, and so is a singlet where that lowers it. Each species has the spin that is lowest in ωB97M-V, which is the main method. ωB97M(2) is a double hybrid.", "CCSD(T)": "On restricted Hartree–Fock orbitals, in x2c-TZVPPall, plus MP2's change on going to x2c-QZVPPall with added diffuse functions. Hf to Hg instead have cc-pwCVTZ-PP and cc-pwCVQZ-PP, with core potentials. The valence is correlated, with any shells just under it, and the rest is frozen. It isn't extrapolated to a complete basis.", "thermal_terms": "An ideal gas at 1 bar, of rigid rotors with PBE0-D3(BJ)'s unscaled harmonic vibrations. The entropy of modes under about 100 cm⁻¹ is damped by Grimme's formula. Only one conformer counts, so entropies and free energies of floppy molecules are rough. All the methods share these terms, and the spin–orbit shift.", "charges_and_bond_orders": "Intrinsic charges and spin populations come from the DFT code's own form of intrinsic atomic orbitals, and bond orders are Wiberg–Mayer indices in similar orbitals.", "spin_orbit_coupling": "Its shift is that of self-consistent two-component PBE0, in a triple-zeta basis with spin–orbit core potentials on heavy atoms. A light degenerate radical has its first-order lowering instead, and a free F, Cl or Br atom has its hydride's shift plus that lowering (an atom's from the DFT code's built-in PBE atom)."}, "check_against_measurements": "This reaction counts as unchecked, as the check had too few cases like it. On 30 measured exchange enthalpies (nearly all the mean, per ligand, of replacing all of a centre's halides, methyls or hydrides with HF or water), ωB97M-V is off by a mean of 5 kJ/mol (11%), and passes the marks that were set beforehand.", "check_of_the_search": "Of 139 random reactions that were searched again, with 2.5 times the effort and other random starts, 0 of 263 species and 2 of 32 saddles came out over 4 kJ/mol lower. The largest fall in a barrier was 41 kJ/mol (13%). The reaction enthalpies moved by a mean of 0.1 kJ/mol (0.04%). That leaves out 1 whose repeat hadn't ended.", "products_less_reactants": {"enthalpy_at_298_K_kJ_per_mol": {"ωB97M-V": 13.7, "PBE0-D3(BJ)": 12.1, "r²SCAN-D4": 18.5, "ωB97M(2)": 16.3, "CCSD(T)": 15.0}, "agreement": "The 5 values agree on its sign. They span 6 kJ/mol, or 47% of ωB97M-V's.", "its_parts_kJ_per_mol": {"ωB97M-V electronic energy": 14.3, "spin–orbit shift": -0.1, "PBE0-D3(BJ) zero-point energy": 2.1, "heating to 298 K": -2.6}, "PBE0-D3(BJ)_entropy_at_298_K_J_per_mol_K": 25, "ωB97M-V_Gibbs_energy_at_1_bar_kJ_per_mol": {"298 K": 6, "500 K": -1, "700 K": -8}, "D3(BJ)_dispersion's_part_of_PBE0's_value_kJ_per_mol": 0.3}, "barrier": {"path": "One step, in the reactant's spin, in which one molecule of the co-reactant binds to the centre, and passes a hydrogen to the leaving ligand's donor atom. No other mechanism was searched, and one may be faster. Any complex of the two reactants isn't calculated here. Where a Lewis acid meets a base such as NH3 or H2O, the barrier from their complex can be higher by 100 kJ/mol or more.", "search": "It's the lowest found in 40 tries with the learned potential OrbMol-v2, refined in PBE0-D3(BJ). Only the potential's own saddle, which lies close by, was followed downhill to both sides.", "check_against_measurements": "This kind of step is unchecked, as the check had no such case. A check on 9 measured activation energies (of β-hydride elimination from alkyls of B, Al and Ga, and of the decay of SiH4, Si2H6 and GeH4) missed its marks, as only 5 gave a saddle in PBE0. With ωB97M-V added for such saddles, 9 of the same cases give one, and ωB97M-V is off by a mean of 10 kJ/mol (6.3%), and most on Si2H6, whose saddle lies under its products. Its changes between like molecules are 83% off, and too few are clear for a verdict.", "notes": ["The saddle lies below the separate reactants, which first bind to each other.", "In enthalpy the saddle lies below the separate products, so parting those takes more than this barrier."], "from_the_separate_reactants_to_the_saddle_without_tunnelling": {"enthalpy_at_298_K_kJ_per_mol": {"ωB97M-V": -0.1, "PBE0-D3(BJ)": -7.7, "r²SCAN-D4": -13.4, "ωB97M(2)": 3.2, "CCSD(T)": 3.1}, "agreement": "The 5 values leave its sign open, as at least one is within 4 kJ/mol of zero. They span 17 kJ/mol.", "its_parts_kJ_per_mol": {"ωB97M-V electronic energy": 5.9, "spin–orbit shift": 0.1, "PBE0-D3(BJ) zero-point energy": 0.1, "heating to 298 K": -6.3}, "PBE0-D3(BJ)_entropy_at_298_K_J_per_mol_K": -162, "ωB97M-V_Gibbs_energy_at_1_bar_kJ_per_mol": {"298 K": 48, "500 K": 80, "700 K": 111}, "D3(BJ)_dispersion's_part_of_PBE0's_value_kJ_per_mol": -12.9}, "saddle_in_PBE0-D3(BJ)": {"imaginary_wavenumber_cm⁻¹": 1102, "breaking": [{"bond": "N–H", "length_Å": 1.287, "order": 0.45}, {"bond": "Sn–O", "length_Å": 2.188, "order": 0.36}], "forming": [{"bond": "O–H", "length_Å": 1.209, "order": 0.4}, {"bond": "Sn–N", "length_Å": 2.136, "order": 0.56}], "moving_hydrogen's_intrinsic_charge_e": 0.35, "centre's_intrinsic_charge_e": 1.79, "atoms_Å": "Sn 0.000 0.000 0.000; C -2.851 0.317 -0.762; O -1.868 -0.569 -0.288; H -3.733 -0.267 -1.041; H -3.160 1.041 0.004; H -2.519 0.878 -1.642; C 1.234 2.059 -1.719; O 0.143 1.188 -1.547; H 2.190 1.528 -1.745; H 1.286 2.818 -0.929; H 1.099 2.576 -2.673; C 3.018 0.413 1.158; O 2.173 -0.165 0.192; H 3.196 1.462 0.910; H 3.980 -0.106 1.160; H 2.579 0.370 2.159; C -1.243 1.132 2.415; O -0.026 0.780 1.800; H -1.600 2.110 2.070; H -1.074 1.197 3.493; H -2.035 0.398 2.236; N 0.731 -2.007 0.049; H 1.801 -1.315 0.232; H 0.355 -2.546 0.817; H 0.620 -2.542 -0.801"}}, "rates": {"method": "Transition-state theory for this one path, with no tunnelling or recrossing, for a free precursor molecule in 100 Pa of the co-reactant. It's capped where the step or its reverse would outrun the collisions of hard spheres 5 Å across. Where the two bind by over about 90 kJ/mol, most of the precursor can be held as their complex, and reacts more slowly than this. It's the forward rate alone, in the high-pressure limit, so a small molecule at a reactor's pressure can be far slower, and a surface far faster. The rates aren't checked against measurements, and an error of 10 kJ/mol changes one 8-fold at 300 °C. The methods share their entropies, whose error can be tenfold too, and isn't in the spread.", "200 °C": {"log10_of_the_rate_per_s": {"ωB97M-V": 1.6, "PBE0-D3(BJ)": 2.5, "r²SCAN-D4": 3.1, "ωB97M(2)": 1.2, "CCSD(T)": 1.3}, "spread_across_methods_in_powers_of_ten": 1.8, "in_ωB97M-V": {"set_by": "the saddle", "ΔH_kJ_per_mol": 0, "log10_of_the_prefactor_of_exp(−ΔH/RT)_per_s": 1.6}}, "300 °C": {"log10_of_the_rate_per_s": {"ωB97M-V": 1.7, "PBE0-D3(BJ)": 2.4, "r²SCAN-D4": 3.0, "ωB97M(2)": 1.4, "CCSD(T)": 1.4}, "spread_across_methods_in_powers_of_ten": 1.5, "in_ωB97M-V": {"set_by": "the saddle", "ΔH_kJ_per_mol": 1, "log10_of_the_prefactor_of_exp(−ΔH/RT)_per_s": 1.8}}, "400 °C": {"log10_of_the_rate_per_s": {"ωB97M-V": 1.9, "PBE0-D3(BJ)": 2.4, "r²SCAN-D4": 2.9, "ωB97M(2)": 1.6, "CCSD(T)": 1.6}, "spread_across_methods_in_powers_of_ten": 1.3, "in_ωB97M-V": {"set_by": "the saddle", "ΔH_kJ_per_mol": 2, "log10_of_the_prefactor_of_exp(−ΔH/RT)_per_s": 2.0}}}, "species": [{"species": "Sn(OMe)4", "name": "tetramethoxotin", "formula": "C4H12O4Sn", "spin": "singlet", "starts_relaxed": {"by the learned potential": 32, "by DFT, until clearly higher": 3}, "in_PBE0-D3(BJ)": {"bonds_to_the_centre": [{"ligand": "OMe", "count": 4, "distances_Å": {"Sn–O": 1.945}, "bond_order": 0.73, "relaxed_force_constant_N_per_m": 335, "ligand's_intrinsic_charge_e": -0.47}], "angles_degrees": {"O–Sn–O": [106, 107, 116]}, "centre's_charge_e": {"intrinsic": 1.86, "Bader": 2.47}, "dipole_moment_D": 0.05, "highest_filled_level_eV": -7.98, "orbital_gap_eV": 6.52, "zero_point_energy_kJ_per_mol": 436.4, "entropy_at_298_K_J_per_mol_K": 518, "strongest_harmonic_infrared_bands_[cm⁻¹,km/mol]": [[582, 151], [1099, 891], [3011, 308], [3076, 120], [3103, 100]], "atoms_Å": "Sn 0.000 0.000 0.000; C -1.207 -0.111 2.669; O -0.446 -0.816 1.708; H -1.208 -0.703 3.587; H -0.783 0.872 2.894; H -2.246 0.023 2.348; C -1.824 -1.088 -2.020; O -1.445 0.068 -1.300; H -0.976 -1.560 -2.526; H -2.300 -1.834 -1.373; H -2.549 -0.782 -2.777; C 2.430 -1.641 0.018; O 1.400 -1.098 -0.785; H 3.112 -0.867 0.385; H 3.003 -2.332 -0.605; H 2.038 -2.195 0.876; C 0.549 2.802 -0.664; O 0.484 1.846 0.376; H 1.408 2.630 -1.322; H -0.359 2.816 -1.274; H 0.667 3.785 -0.201"}}, {"species": "NH3", "name": "ammonia", "formula": "H3N", "smiles": "N", "spin": "singlet"}, {"species": "Sn(NH2)(OMe)3", "name": "amidotrimethoxotin", "formula": "C3H11NO3Sn", "spin": "singlet", "starts_relaxed": {"by the learned potential": 32, "by DFT, until clearly higher": 3}, "in_PBE0-D3(BJ)": {"bonds_to_the_centre": [{"ligand": "NH2", "count": 1, "distances_Å": {"Sn–N": 1.999}, "bond_order": 0.88, "relaxed_force_constant_N_per_m": 285, "ligand's_intrinsic_charge_e": -0.34}, {"ligand": "OMe", "count": 3, "distances_Å": {"Sn–O": 1.955}, "bond_order": 0.7, "relaxed_force_constant_N_per_m": 323, "ligand's_intrinsic_charge_e": -0.49}], "angles_degrees": {"N–Sn–O": [106, 112, 115], "O–Sn–O": [103, 107, 115]}, "centre's_charge_e": {"intrinsic": 1.78, "Bader": 2.39}, "dipole_moment_D": 0.42, "highest_filled_level_eV": -7.77, "orbital_gap_eV": 6.56, "zero_point_energy_kJ_per_mol": 393.9, "entropy_at_298_K_J_per_mol_K": 498, "strongest_harmonic_infrared_bands_[cm⁻¹,km/mol]": [[569, 156], [580, 127], [1102, 394], [1119, 207], [2999, 133]], "atoms_Å": "Sn 0.000 0.000 0.000; N 1.316 1.149 -0.973; H 0.869 1.790 -1.615; H 1.979 0.592 -1.496; C 0.860 0.449 2.759; O -0.248 0.449 1.887; H 0.496 0.668 3.766; H 1.369 -0.522 2.788; H 1.597 1.213 2.491; C -2.936 -0.099 0.049; O -1.795 0.186 -0.735; H -2.884 0.353 1.044; H -3.807 0.308 -0.470; H -3.085 -1.178 0.167; C 0.143 -2.844 0.704; O 0.729 -1.814 -0.058; H -0.786 -3.207 0.249; H 0.846 -3.679 0.747; H -0.079 -2.535 1.733"}}, {"species": "MeOH", "name": "methanol", "formula": "CH4O", "smiles": "CO", "spin": "singlet"}], "run_times": ["search over shapes, conformers and spins, with the learned potential OrbMol-v2, 4 runs (4 to 21 atoms): 11 to 147 s each on 4 vCPUs (AMD EPYC).", "PBE0-D3(BJ) relaxations and vibrations, in the DFT code, 2 runs (19 to 21 atoms): 343 to 395 s each on 8 vCPUs (AMD EPYC).", "single points in four functionals, with PBE0's charges and bond orders, in the DFT code, 2 runs (19 to 21 atoms): 138 to 143 s each on 8 vCPUs (AMD EPYC).", "PBE0-D3(BJ) relaxations and vibrations, in the DFT code, 2 runs (4 to 6 atoms): 7 to 16 s each on 4 vCPUs (AMD EPYC).", "single points in four functionals, with PBE0's charges and bond orders, in the DFT code, 2 runs (4 to 6 atoms): 15 to 20 s each on 4 vCPUs (AMD EPYC).", "PBE0 single points without and with spin–orbit coupling, in the DFT code, 3 runs (19 to 25 atoms): 16 to 25 s each on 8 vCPUs (AMD EPYC).", "CCSD(T) in a triple-zeta basis, and MP2 in a quadruple-zeta one, in the DFT code (21 atoms): 685 s on 32 vCPUs (AMD EPYC).", "PBE0 single points without and with spin–orbit coupling, in the DFT code, 2 runs (4 to 6 atoms): 3 to 7 s each on 4 vCPUs (AMD EPYC).", "CCSD(T) in a triple-zeta basis, and MP2 in a quadruple-zeta one, in the DFT code, 2 runs (4 to 6 atoms): 3 to 5 s each on 4 vCPUs (AMD EPYC).", "CCSD(T) in a triple-zeta basis, and MP2 in a quadruple-zeta one, in the DFT code (19 atoms): 401 s on 16 vCPUs (AMD EPYC).", "search for the saddle point, with the learned potential OrbMol-v2 (25 atoms): 773 s on 4 vCPUs (AMD EPYC).", "PBE0-D3(BJ) saddle search and vibrations, in the DFT code (25 atoms): 174 s on 16 vCPUs (AMD EPYC).", "single points in four functionals, with PBE0's charges and bond orders, in the DFT code (25 atoms): 134 s on 16 vCPUs (AMD EPYC).", "CCSD(T) in a triple-zeta basis, and MP2 in a quadruple-zeta one, in the DFT code (25 atoms): 34 s on one H100."]}